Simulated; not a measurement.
{"property": "how strain changes a point defect's energies", "host": "bcc Mo", "formula": "Mo", "defect": "Au on a site of Mo", "symbol": "Au_Mo", "method": "Plane-wave PAW DFT, in a supercell of 128 sites with 6×6×6 k-points, Methfessel–Paxton smearing of 0.2 eV and the defect's own symmetry, at 0 K and without vibrations, dispersion or spin–orbit coupling. It started on that site and was rattled and relaxed, and no other site was searched. PBEsol relaxed the atoms to 0.005 eV/Å without strain, and to 0.01 at each strain of the series. r²SCAN and RPBE each moved the atoms again, without strain. Each method has its own lattice and elastic constants, and its cutoff's middle is 390 eV in PBEsol, 450 eV in r²SCAN and 390 eV in RPBE. Each relaxed cell was searched for lower electronic states of that symmetry. A strained one starts from the unstrained structure and magnetic order, so another form may come lower under strain. Dipoles come from the stress less the perfect supercell's, averaged over the defect's own symmetry.", "known_error": "On about 4×4×4 k-points the main method (PBEsol, or RPBE in Fe, Co and Ni) missed 63 measured volumes of solutes and vacancies in elemental metals by just over 25% of their mean size on average, with every clear sign right, which narrowly fails a mark that was set beforehand. It was worst in iron and for both vacancies that were checked, whose contractions came out about twice the measured ones. No compound was checked. The series' departures from straight lines depend on the k-mesh, and are unsure.", "definitions": "Strain and stress are positive in tension. The conventional cell's a lies along x and its b in the plane of x and y, and tensors are listed as xx, yy, zz, yz, xz and xy. The elastic dipole is minus the formation energy's slope in the strain, with the atoms' chemical potentials fixed. The relaxation volume is that energy's slope in the pressure, where 1 Å³ is 6.24 meV/GPa. It's the crystal's change of volume at a fixed number of sites. An atom's listed neighbours are only its nearest, and may leave out bonds that are over about a tenth longer. Under biaxial strain the crystal is a film on the named plane with a free face, and under uniaxial stress a bar along the named direction with free sides, both by linear elasticity.", "notes": [], "host_crystal": {"space_group": "Im-3m", "a_b_c_Å": {"PBEsol": [3.13, 3.13, 3.13], "r²SCAN": [3.151, 3.151, 3.151], "RPBE": [3.175, 3.175, 3.175]}, "volume_per_atom_Å3": {"PBEsol": 15.33, "r²SCAN": 15.64, "RPBE": 16.0}, "bulk_modulus_GPa": {"PBEsol": 280, "r²SCAN": 272, "RPBE": 249}, "elastic_constants_in_PBEsol_GPa": {"C11": 498, "C12": 171, "C44": 106}}, "structure_in_PBEsol": {"point_group_within_0.04_Å": "m-3m", "in_words": "One Au has 8 Mo at 2.78 Å and 6 Mo at 3.09 Å, and lies on a site of Mo, which in the perfect crystal has 8 neighbours at a mean 2.71 Å.", "nearest_atoms_Å": ["Au 0.00 0.00 0.00", "Mo 1.60 1.60 -1.60", "Mo -1.60 -1.60 -1.60", "Mo -1.60 -1.60 1.60", "Mo -1.60 1.60 -1.60", "Mo 1.60 1.60 1.60", "Mo 1.60 -1.60 -1.60", "Mo 1.60 -1.60 1.60", "Mo -1.60 1.60 1.60", "Mo 3.09 0.00 0.00", "Mo -3.09 0.00 0.00", "Mo 0.00 3.09 0.00", "Mo 0.00 0.00 3.09", "Mo 0.00 -3.09 0.00", "Mo 0.00 0.00 -3.09"]}, "Bader_charges_and_volumes_in_PBEsol": "Au -1.06 e and 18.5 Å³", "elastic_dipole_eV": {"PBEsol": [2.6, 2.6, 2.6, 0.0, 0.0, 0.0], "r²SCAN": [2.5, 2.5, 2.5, 0.0, 0.0, 0.0], "RPBE": [3.1, 3.1, 3.1, 0.0, 0.0, 0.0]}, "relaxation_volume_Å3": {"PBEsol": 1.5, "r²SCAN": 1.5, "RPBE": 2.0}, "slopes_of_the_formation_energy": {"meV_per_%_of_biaxial_strain": {"(1 1 0)": {"PBEsol": -28, "r²SCAN": -28, "RPBE": -34}}, "meV_per_%_of_strain_under_uniaxial_stress": {"[1 0 0]": {"PBEsol": -13, "r²SCAN": -13, "RPBE": -15}}}, "agreement_of_the_methods": "Each of the defect's volumes and slopes has 3 methods. Of the 3 that aren't close to zero, they agree on every sign, and their range is a median 19% of the largest size.", "series_in_PBEsol": {"hydrostatic_pressure": {"volume_change_%": [-1.5, 0.0, 1.5], "pressure_GPa": [4.34, 0.0, -4.06], "defect": {"change_in_formation_energy_meV": [38, 0, -39], "mean_distance_from_Au_to_its_14_nearest_Mo_Å": [2.897, 2.912, 2.926]}}, "biaxial_strain_on_(1 1 0)": {"strain_%": [-2.0, -1.0, 0.0, 1.0, 2.0], "stress_GPa": [-10.17, -4.84, 0.0, 4.36, 8.28], "volume_change_per_unit_strain": 1.09, "defect": {"change_in_formation_energy_meV": [56, 28, 0, -28, -63], "mean_distance_from_Au_to_its_14_nearest_Mo_Å": [2.89, 2.901, 2.912, 2.923, 2.935]}}, "uniaxial_stress_along_[1 0 0]": {"strain_%": [-1.0, 0.0, 1.0], "stress_GPa": [-4.2, 0.0, 4.0], "volume_change_per_unit_strain": 0.49, "defect": {"change_in_formation_energy_meV": [4, 0, -21], "mean_distance_from_Au_to_its_14_nearest_Mo_Å": [2.907, 2.912, 2.917]}}}, "run_times": ["PBEsol relaxation, in the DFT code (128 atoms): 69 s on 32 vCPUs (AMD EPYC).", "PBEsol relaxation and search for lower states of the perfect supercell, in the DFT code (128 atoms): 113 s on 32 vCPUs (AMD EPYC).", "PBEsol relaxation and search for lower states, in the DFT code (128 atoms): 671 s on 32 vCPUs (AMD EPYC).", "PBEsol relaxations and searches for lower states under strain of the perfect supercell, in the DFT code, 3 runs (128 atoms): 189 to 1,262 s each on 32 vCPUs (AMD EPYC).", "PBEsol relaxations and searches for lower states under strain, in the DFT code, 3 runs (128 atoms): 1,135 to 3,453 s each on 32 vCPUs (AMD EPYC, Intel Xeon).", "r²SCAN relaxation and search for lower states of the perfect supercell, in the DFT code (128 atoms): 97 s on 32 vCPUs (AMD EPYC).", "r²SCAN relaxation and search for lower states, in the DFT code (128 atoms): 620 s on 32 vCPUs (AMD EPYC).", "RPBE relaxation and search for lower states of the perfect supercell, in the DFT code (128 atoms): 63 s on 32 vCPUs (AMD EPYC).", "RPBE relaxation and search for lower states, in the DFT code (128 atoms): 289 s on 32 vCPUs (Intel Xeon)."]}